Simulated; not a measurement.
{"formula": "Ta3Nb2B6", "space_group": "Cmmm", "property": "optical response and colour of a metal", "method": {"name": "r²SCAN", "program": "dft", "known_error": "In our tests on 21 metals, its reflectance near 633 nm missed the measured one by 4 percentage points in the median, but by 19 to 28 in copper, TiN and AuAl₂, and in an earlier test by 38 in VN."}, "notes": ["The spectrum is that of independent particles, without local fields or spin–orbit coupling. The free electrons' damping isn't calculated, but taken as 0.1 eV. The transitions between bands are smeared by 0.1 eV, and their lifetimes, which would smooth peaks and dips, are left out.", "A reflectance is a flat surface's at normal incidence, and the colour is that of its mirror reflection in daylight. They and ε are means over polarisations. The film is free-standing and has that mean ε, and the sunlight is AM1.5G. The sphere is far smaller than the wavelength, and a value for a range is a mean over photon energy.", "The lowest plasmon is taken as the first energy at which ε₁ rises through zero with an ε₂ under 2, or under 5 if that zero is sharp. The strongest peak of energy loss can lie far higher. Over 8 eV ε₁ often grazes zero, so the plasmon can be many eV wide, and another zero could have counted. Its energy hasn't been tested against measurement."], "values": {"unscreened_plasma_energy_of_free_electrons_eV": 5.22, "least_unscreened_plasma_energy_over_polarisations_eV": 4.99, "polarisation_of_plasmon_and_onset": "none, as they are those of the mean ε", "lowest_plasmon_eV": 23.17, "interband_onset_eV": null, "reflectance_percent": {"450 nm": 46, "550 nm": 51, "633 nm": 55, "650 nm": 56}, "permittivity_at_633_nm": {"ε1": -1.1, "ε2": 20}, "interband_ε2": {"0.5 eV": 78, "0.75 eV": 45, "1 eV": 34, "1.25 eV": 28, "1.5 eV": 24, "2 eV": 19, "3 eV": 15, "5 eV": 12}, "plasmonic_quality_−ε1/ε2_at_633_nm": 0.05, "colour_CIELAB": {"L*": 77, "a*": 0, "b*": 5, "C*": 5}, "sunlight_absorbed_by_an_opaque_piece_percent": 40, "daylight_through_a_10_nm_film_percent": 25, "width_of_hyperbolic_range_eV": 0.0, "absorption_of_a_small_sphere_in_water_um2_per_um3": {"400 to 700 nm": 14, "700 to 1350 nm": 5.2}, "mean_interband_ε2_from_800_to_2500_nm": 38}, "structure": {"cell": {"a": 3.145, "b": 22.72, "c": 3.295}, "sites": [["Ta", "2a", 0, 0, 0], ["Ta", "4i", 0, 0.3859, 0], ["Nb", "4j", 0, 0.1942, 0.5], ["B", "4i", 0, 0.2728, 0], ["B", "4j", 0, 0.0821, 0.5], ["B", "4j", 0, 0.4605, 0.5]], "relaxed_in": "r²SCAN", "starting_structure": "a calculated one from the Open Quantum Materials Database"}, "ground_state": {"method": "r²SCAN", "program": "dft", "energy_above_hull_meV_per_atom": 16, "magnetic_order": "none"}, "notes_on_the_results": {"notes": ["The free electrons' plasma energy is 5.22 eV (5.5 along a, 5.2 along b and 5.0 along c). The mean ε₁ first rises through zero at 2.09 eV, but with an ε₂ of 18 that is too damped to count as a plasmon. The lowest zero that is sharp, or has little loss, is the plasmon at 23.17 eV.", "The mean ε₂ of the transitions between bands is already over 1 at 0.3 eV, the lowest energy that is looked at, so no onset is given. A clear window, in which it stays under 1 just above the plasmon, is looked for only where the plasmon lies under 5 eV.", "At 633 nm, by axis, ε is −4.2 + 17i along a, −1.1 + 23i along b and 2.1 + 20i along c. Depending on the polarisation, it reflects 56% along a, 57% along b and 52% along c, a contrast of 5 points.", "The absorption of a small sphere of it in water has no strong, clear peak between 0.5 and 5 eV, but rises to 38 μm² per μm³ by 5 eV. The sphere's plasmon needs ε₁ near −3.5 and a small ε₂.", "From 6.82 eV to 8 eV, the highest that is looked at, ε₁ is negative for one polarisation and positive for another, and that is the widest of several such stretches. But to count as hyperbolic it has to be larger in size than ε₂ in both, and no such range is 0.05 eV wide. Within that stretch it comes nearest at 7.96 eV, where ε is −0.11 + 8.7i along a, 1.1 + 8.2i along b and −1.8 + 7.4i along c.", "The remaining notes are on the crystal's structure and ground state.", "Another structure of this formula, one from OQMD in space group Cmmm too but with its atoms arranged differently, lies 6 meV per atom below the crystal."]}, "run_times": {"this_property": ["r²SCAN single point with independent-particle optics (11 atoms, 630 k-points, 315-point k-mesh for the optics, 109 bands, k·p interpolation between the k-points): 91 s on 4 vCPUs (AMD EPYC)."]}}